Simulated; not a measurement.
{"material": "PdSi on AlGaN₂(0001)", "family": "contacts to nitride semiconductors", "design": {"semiconductor": "AlGaN2", "face": "(0001)", "contact": "PdSi"}, "name": "PdSi on AlGaN₂(0001)", "semiconductor": "AlGaN2", "semiconductor_face": "(0001)", "contact": "PdSi", "contact_structure": "MnP type", "contact_space_group": "Pnma", "spin": "none, so any magnetic order is left out", "terminating_element": null, "segregated_element": null, "method": "Periodic cells of alternating semiconductor and contact, each with two interfaces and its own orientation of the contact, which takes the strain. The learned potential PET-MAD chose each cell's endings and arrangement. Our DFT code then relaxed all but the semiconductor's middle in r²SCAN (with that build's own PAW datasets, at 510 eV). That build's own runs of the bulk crystals set its energies and levels against tables of the crystals' lattices, energies of formation and HSE06 band edges. Those tables and the comparison with measurements were made beforehand, with older builds of our DFT code. A barrier joins r²SCAN's Fermi level to the bulk's HSE06 band edges through the electrostatic potential in that middle, with spin–orbit coupling in the valence edge. It is the named face's, and the interface energy is the mean of that face's and the opposite one's. The interface energy is against the bulk semiconductor and the strained contact, whose strain energy is the learned potential's, at the chemical potentials given, which are in the middle of any range that is left free, and against the pure element for any added atoms. That with no reservoir has each cell at the potentials that favour it least, of those that the two crystals allow with the difference between the two mixed elements held as given. A relaxation has settled once its forces are under 0.12 eV/Å and the next step promises under 0.03 eV, or once they are under 0.35 eV/Å and two steps have gained under 0.03 eV.", "check_against_measurements": {"summary": "This method failed its comparison with measurements on such contacts. Against published electron barriers of 13 contacts on GaN and AlN, it was 1.16 eV off (root mean square), though studies of n-type and p-type layers differ by more than that among themselves. Within one study, the difference between two contacts was 1.00 eV off, which is worse than the 0.42 eV of predicting none. AlGaN₂, BN, most compounds and interface energies are unchecked. That comparison came before the search was made to favour stoichiometric faces, and a rerun of most of its cases was still worse than predicting none. The calculated gaps of GaN and AlN are 3.15 and 5.61 eV, against a measured 3.43 (Liu et al., MRS Proceedings) and 6.02 (Physical Review B 82, 075208, 2010). So these values are this method's, and aren't known to be a real contact's.", "properties": {}}, "notes": ["with one cell, the barrier is that of the arrangement found, and another search could give a different one", "across this face the ordered alloy is a stack of pure planes, and each face is tried with only three of its four endings, so which parent compound's layer the contact meets, and a surplus of up to a plane, needn't be a preference", "on this polar face the barrier is rough, as the potential's slope in the semiconductor's middle is followed in a straight line to the face", "every interface is clean and at 0 K; the search lets the outer 3 to 4 Å of each crystal mix, which for a reactive metal can take up most or all of the contact, as that may be only 11 Å thick", "the search is short and can miss the lowest arrangement, and the barriers have no image lowering or band bending", "the k-mesh is shifted to leave out the zone's centre, so states at a band's very edge aren't sampled; a negative barrier means that the Fermi level lies in the band, and its size is rough", "VASP supplied the band edges' small steps from the k-mesh to the true extrema, and the spin–orbit shift", "the two mixed elements' chemical potentials differ as the energies of formation of AlN and GaN do, or as nearly as the contact allows", "in choosing the cells, any more or less N than a stoichiometric face has was priced at whichever end of the semiconductor's range of chemical potentials favours it least", "AlGaN₂ is an ordered crystal, which stands for the alloy with equal parts", "the search could add or remove outer atoms, so the element that meets the contact needn't be the one that usually ends this face"], "electron_barrier_eV": 2.29, "hole_barrier_eV": 1.9, "hse06_band_gap_eV": 4.18, "interface_energy_J_per_m2": 1.02, "interface_energy_with_no_reservoir_J_per_m2": 1.02, "values_are": "means over the cells", "cells_without_a_result": 0, "barrier_standard_error_eV": 0.27, "barrier_standard_error_is": "from the 0.27 eV by which such a contact's cells usually scatter", "chemical_potentials_against_the_elements_eV": {"Al": -2.6, "Ga": -0.65, "N": -0.65, "Pd": -0.51, "Si": -0.51}, "cells": [{"contact_face": "(010)", "contact_strains_percent": [2.6, -2.4], "area_angstrom2": 34.3, "formula": "Al16Ga20N36Pd16Si16", "electron_barrier_eV": 2.29, "hole_barrier_eV": 1.9, "interface_energy_J_per_m2": 1.02, "rough_electron_barrier_at_the_opposite_face_eV": 1.91, "k_mesh": [6, 4, 1], "largest_force_eV_per_angstrom": 0.091, "relaxation_settled": true, "thickest_mixed_layer_angstrom": 0.0, "contact_atoms": 32, "contact_atoms_over_3.6_angstrom_from_the_semiconductors": 24, "structure_from_the_learned_potential": {"lattice_angstrom": [[-0.0, 5.448, 0.0], [-6.291, 0.0, 0.0], [0.011, -2.128, 37.087]], "species": ["Si", "Si", "Pd", "Pd", "Pd", "Pd", "Si", "Si", "N", "N", "N", "N", "Ga", "Ga", "Ga", "Ga", "N", "N", "N", "N", "Al", "Al", "Al", "Al", "N", "N", "N", "N", "Ga", "Ga", "Ga", "Ga", "N", "N", "N", "N", "Al", "Al", "Al", "Al", "N", "N", "N", "N", "Ga", "Ga", "Ga", "Ga", "N", "N", "N", "N", "Al", "Al", "Al", "Al", "N", "N", "N", "N", "Ga", "Ga", "Ga", "Ga", "N", "N", "N", "N", "Al", "Al", "Al", "Al", "N", "N", "N", "N", "Ga", "Ga", "Ga", "Ga", "Si", "Si", "Pd", "Pd", "Pd", "Pd", "Si", "Si", "Pd", "Si", "Si", "Pd", "Si", "Pd", "Si", "Pd", "Pd", "Si", "Si", "Pd", "Si", "Pd", "Si", "Pd"], "cartesian_positions_angstrom": [[-4.319, 1.594, -14.006], [-0.396, 4.319, -14.009], [-2.702, 3.457, -13.976], [-2.013, 0.734, -13.976], [-5.874, 0.562, -12.549], [-5.134, 3.288, -12.551], [-1.157, 2.445, -12.329], [-3.557, 5.169, -12.331], [-1.554, 2.694, -10.619], [-3.165, 5.418, -10.62], [-4.718, 2.751, -10.426], [-0.0, 0.027, -10.423], [-3.161, 1.82, -9.92], [-1.556, 4.544, -9.92], [-6.249, 1.811, -9.787], [-4.759, 4.534, -9.787], [-3.132, 1.802, -7.946], [-1.586, 4.526, -7.946], [-0.006, 1.827, -7.855], [-4.71, 4.551, -7.855], [-0.012, 5.446, -7.313], [-4.705, 2.722, -7.312], [-3.136, 0.001, -7.314], [-1.582, 2.725, -7.315], [-3.14, 5.453, -5.432], [-4.712, 2.72, -5.429], [-0.008, -0.004, -5.429], [-1.58, 2.729, -5.432], [-4.718, 4.541, -4.76], [-6.292, 1.817, -4.76], [-1.575, 4.54, -4.748], [-3.144, 1.817, -4.748], [-4.718, 4.54, -2.798], [-6.291, 1.816, -2.798], [-1.573, 4.54, -2.798], [-3.145, 1.816, -2.798], [-3.145, 5.448, -2.226], [-4.718, 2.724, -2.226], [0.0, 0.0, -2.226], [-1.573, 2.724, -2.226], [-3.145, 5.448, -0.334], [-4.718, 2.724, -0.334], [0.0, 0.0, -0.334], [-1.573, 2.724, -0.334], [-4.718, 4.54, 0.334], [-6.291, 1.816, 0.334], [-1.573, 4.54, 0.334], [-3.145, 1.816, 0.334], [-4.718, 4.54, 2.3], [-6.291, 1.816, 2.3], [-1.573, 4.54, 2.3], [-3.145, 1.816, 2.3], [-3.145, 5.448, 2.872], [-4.718, 2.724, 2.872], [0.0, 0.0, 2.872], [-1.573, 2.724, 2.872], [-3.149, 5.447, 4.772], [-4.721, 2.726, 4.769], [0.0, 0.002, 4.769], [-1.571, 2.724, 4.772], [-4.722, 4.539, 5.431], [-6.288, 1.815, 5.431], [-1.572, 4.542, 5.423], [-3.148, 1.818, 5.423], [-3.148, 1.818, 7.39], [-1.571, 4.542, 7.39], [-4.726, 4.538, 7.404], [-6.284, 1.814, 7.405], [-3.147, 0.0, 7.943], [-1.572, 2.724, 7.944], [-6.297, 0.001, 7.972], [-4.713, 2.725, 7.972], [-3.152, 5.446, 9.837], [-1.57, 2.722, 9.839], [-0.022, 0.001, 9.893], [-4.7, 2.725, 9.893], [-3.123, 1.803, 10.527], [-1.6, 4.527, 10.525], [-6.281, 1.825, 10.554], [-4.731, 4.549, 10.554], [-4.284, 4.97, 12.904], [-0.406, 2.244, 12.912], [-2.745, 1.372, 13.102], [-1.95, 4.095, 13.103], [-5.129, 1.23, 14.634], [-5.852, 3.956, 14.63], [-1.128, 0.357, 14.533], [-3.563, 3.081, 14.536], [-1.973, 4.036, 16.246], [-0.355, 2.216, 16.296], [-4.334, 4.941, 16.295], [-2.715, 1.312, 16.245], [-3.486, 3.07, 17.956], [-5.101, 1.254, 17.974], [-1.204, 0.347, 17.958], [-5.878, 3.98, 17.977], [-1.96, 4.031, 19.665], [-0.34, 2.212, 19.695], [-4.349, 4.939, 19.695], [-2.73, 1.307, 19.667], [-3.486, 3.082, 21.363], [-5.093, 1.252, 21.397], [-1.205, 0.357, 21.365], [-5.888, 3.977, 21.395]]}, "structure_relaxed_in_r2scan": {"lattice_angstrom": [[0.0, 5.448, 0.0], [-6.291, 0.0, 0.0], [0.012, -2.077, 37.183]], "species": ["Si", "Si", "Pd", "Pd", "Pd", "Pd", "Si", "Si", "N", "N", "N", "N", "Ga", "Ga", "Ga", "Ga", "N", "N", "N", "N", "Al", "Al", "Al", "Al", "N", "N", "N", "N", "Ga", "Ga", "Ga", "Ga", "N", "N", "N", "N", "Al", "Al", "Al", "Al", "N", "N", "N", "N", "Ga", "Ga", "Ga", "Ga", "N", "N", "N", "N", "Al", "Al", "Al", "Al", "N", "N", "N", "N", "Ga", "Ga", "Ga", "Ga", "N", "N", "N", "N", "Al", "Al", "Al", "Al", "N", "N", "N", "N", "Ga", "Ga", "Ga", "Ga", "Si", "Si", "Pd", "Pd", "Pd", "Pd", "Si", "Si", "Pd", "Si", "Si", "Pd", "Si", "Pd", "Si", "Pd", "Pd", "Si", "Si", "Pd", "Si", "Pd", "Si", "Pd"], "cartesian_positions_angstrom": [[-4.335, 1.612, -14.016], [-0.384, 4.337, -14.016], [-2.691, 3.459, -13.986], [-2.028, 0.735, -13.986], [-5.864, 0.572, -12.544], [-5.145, 3.296, -12.545], [-1.152, 2.447, -12.34], [-3.566, 5.171, -12.34], [-1.549, 2.69, -10.617], [-3.17, 5.414, -10.617], [-4.722, 2.754, -10.4], [0.004, 0.03, -10.4], [-3.162, 1.821, -9.933], [-1.556, 4.545, -9.933], [-6.255, 1.814, -9.787], [-4.755, 4.538, -9.787], [-3.129, 1.802, -7.939], [-1.59, 4.526, -7.939], [-0.009, 1.828, -7.841], [-4.709, 4.552, -7.841], [-0.014, 5.445, -7.321], [-4.704, 2.721, -7.321], [-3.135, 0.003, -7.316], [-1.583, 2.727, -7.316], [-3.14, 5.454, -5.422], [-4.711, 2.721, -5.424], [-0.008, -0.003, -5.424], [-1.578, 2.73, -5.422], [-4.718, 4.541, -4.767], [-6.291, 1.817, -4.767], [-1.574, 4.541, -4.753], [-3.144, 1.817, -4.753], [-4.718, 4.54, -2.798], [-6.291, 1.816, -2.798], [-1.573, 4.54, -2.798], [-3.145, 1.816, -2.798], [-3.145, 5.448, -2.226], [-4.718, 2.724, -2.226], [0.0, 0.0, -2.226], [-1.573, 2.724, -2.226], [-3.145, 5.448, -0.334], [-4.718, 2.724, -0.334], [0.0, 0.0, -0.334], [-1.573, 2.724, -0.334], [-4.718, 4.54, 0.334], [-6.291, 1.816, 0.334], [-1.573, 4.54, 0.334], [-3.145, 1.816, 0.334], [-4.718, 4.54, 2.3], [-6.291, 1.816, 2.3], [-1.573, 4.54, 2.3], [-3.145, 1.816, 2.3], [-3.145, 5.448, 2.872], [-4.718, 2.724, 2.872], [0.0, 0.0, 2.872], [-1.573, 2.724, 2.872], [-3.147, 5.443, 4.764], [-4.718, 2.721, 4.762], [0.002, -0.003, 4.762], [-1.569, 2.719, 4.764], [-4.72, 4.534, 5.436], [-6.286, 1.81, 5.436], [-1.57, 4.537, 5.428], [-3.145, 1.813, 5.428], [-3.143, 1.807, 7.383], [-1.57, 4.531, 7.383], [-4.722, 4.527, 7.396], [-6.282, 1.803, 7.396], [-3.145, -0.01, 7.958], [-1.568, 2.714, 7.958], [-6.294, -0.012, 7.984], [-4.709, 2.712, 7.984], [-3.147, 5.436, 9.837], [-1.564, 2.712, 9.838], [-0.02, -0.014, 9.884], [-4.691, 2.71, 9.883], [-3.116, 1.795, 10.544], [-1.594, 4.519, 10.542], [-6.272, 1.81, 10.57], [-4.729, 4.534, 10.571], [-4.285, 4.969, 12.883], [-0.417, 2.245, 12.884], [-2.751, 1.367, 13.094], [-1.951, 4.092, 13.095], [-5.152, 1.25, 14.591], [-5.839, 3.974, 14.592], [-1.128, 0.359, 14.501], [-3.572, 3.083, 14.502], [-1.998, 4.058, 16.227], [-0.337, 2.259, 16.287], [-4.361, 4.983, 16.287], [-2.701, 1.334, 16.226], [-3.461, 3.056, 17.959], [-5.137, 1.289, 18.014], [-1.237, 0.333, 17.959], [-5.851, 4.013, 18.013], [-1.998, 4.055, 19.703], [-0.336, 2.27, 19.73], [-4.36, 4.994, 19.73], [-2.698, 1.331, 19.704], [-3.469, 3.092, 21.444], [-5.121, 1.288, 21.426], [-1.227, 0.367, 21.444], [-5.866, 4.012, 21.424]]}}], "run_times": ["structure search with the learned potential PET-MAD, 2 runs (104 to 207 atoms): 658 to 679 s each on 16 vCPUs (AMD EPYC, Intel Xeon).", "r²SCAN relaxation of a contact's cell in our DFT code (104 atoms): 125 s on 16 vCPUs (Intel Xeon).", "r²SCAN single point of a contact's cell in our DFT code (104 atoms): 81 s on 16 vCPUs (Intel Xeon).", "r²SCAN single point of the bulk semiconductor in our DFT code (4 atoms): 4 s on 16 vCPUs (AMD EPYC).", "r²SCAN single points of the bulk references in our DFT code, 3 runs (1 to 8 atoms): 3 to 20 s each on 8 vCPUs (AMD EPYC, Intel Xeon).", "r²SCAN single points of the bulk references in our DFT code, 4 runs (1 to 4 atoms): 4 to 7 s each on 16 vCPUs (AMD EPYC)."]}